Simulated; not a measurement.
{"formula": "Cu3AsS4", "space_group": "Pmn2_1", "property": "point defect", "of": {"defect": "interstitial S"}, "method": {"name": "HSE06 supercell at one k-point, with the atoms held where r²SCAN left them after a search in PBEsol, and corrected for its size", "program": "VASP 6.6.1, with our DFT code for the band gap and the permittivities, and pydefect 0.10.1 for the correction", "known_error": "This sort of defect wasn't checked systematically, but donors' levels deeper than 0.1 eV were 0.3 eV from measured ones on average, and anion vacancies' 0.5 eV."}, "notes": ["Charges from 0 to −2 were calculated, in a supercell of 64 atoms whose images lie 11.5 Å apart. There, at one mean-value k-point, away from Γ, VASP relaxed nine defect structures with PBEsol, and then, with r²SCAN, the best at each charge that the defect held. A relaxation stops, often at its first step in the second functional, once it is predicted to gain under 4 meV more in the first or 8 meV in the second, and that gain is counted. One that runs out of steps may have up to 50 meV left. The size correction (after Kumagai and Oba) uses a static permittivity of 13.2 to 14.4 by axis, from our DFT code's perturbation theory with r²SCAN. That functional gives this crystal a direct gap of only 0.16 eV, so the permittivity is a rough one, from a coarse k-mesh that avoids the points of high symmetry.", "Only its likeliest places were calculated, so a lower one may have been missed. Only the nearest neighbours are listed, so longer bonds may be left out.", "The remaining notes are on the crystal's structure and ground state.", "r²SCAN puts Cu's and Ag's filled d levels too high, so such a compound's gap is typically 0.6 to 1.1 eV too narrow, and can close."], "caution": "Some of these results are doubtful; see the notes after them.", "structure": {"cell": {"a": 7.373, "b": 6.407, "c": 6.127}, "sites": [["Cu", "2a", 0, 0.1595, 0], ["Cu", "4b", 0.2494, 0.3285, 0.5047], ["As", "2a", 0, 0.83, 0.498], ["S", "2a", 0, 0.1575, 0.3719], ["S", "2a", 0, 0.8268, 0.8646], ["S", "4b", 0.2489, 0.6626, 0.3747]], "relaxed_in": "r²SCAN", "starting_structure": "a measured one from the Crystallography Open Database"}, "values": {"host_band_gap_eV": 0.94, "stable_charges": [0], "further_charges_may_be_stable": true, "transition_levels": []}, "ground_state": {"method": "r²SCAN", "program": "our DFT code", "energy_above_hull_meV_per_atom": 24, "magnetic_order": "none"}, "notes_on_the_results": {"notes": ["VASP then ran HSE06 on two of the defect's structures and on the perfect cell, with the atoms held. Those are the states that were stable in r²SCAN or might become so, and the hybrid hasn't tested any other charge. The valence-band top is the perfect cell's highest level, moved by r²SCAN's step from its k-point to the true top, and the gap of 0.9 eV is HSE06's by our DFT code.", "The defect is neutral at every Fermi level, with no level found in the gap. No positive state was found to be stable in the gap. No negative state was found to be stable in the gap (though the crossing (0/−1) lies only 0.49 eV inside the conduction band).", "Counting from the valence-band top, the study from r²SCAN's energies, in the same gap, has no level in the gap.", "At a charge of 0, it has 1 S at 2.02 Å and 1 As at 2.21 Å, and one S atom has moved 0.9 Å away from it.", "No run was made at a positive charge, since the search stops where PBEsol shows no level of the defect's own for more holes, so such a state isn't ruled out.", "Another form of this crystal is 2 meV per atom lower, so this one may be unstable to a distortion that this supercell can't hold."]}, "run_times": {"this_property": ["Our DFT code, r²SCAN single point (16 atoms, 36 k-points): 14 s on 4 vCPUs (AMD EPYC).", "Our DFT code, HSE06 single point with band energies, 2 runs (16 atoms, 54 k-points): 2.5 min (bands at 2 k-points) and 2.8 min (bands at 4 k-points) on 16 vCPUs (AMD EPYC).", "Our DFT code, HSE06 single point (16 atoms, 54 k-points): 87 s on 16 vCPUs (AMD EPYC).", "Our DFT code, r²SCAN single point with band energies (16 atoms, 64 k-points, bands at 4 k-points): 14 s on 4 vCPUs (AMD EPYC).", "Our DFT code, r²SCAN DFPT permittivity and Born charges with their ground state (16 atoms, 36 k-points): 4.2 min on 16 vCPUs (AMD EPYC).", "Our DFT code, r²SCAN DFPT Γ-point phonons with their ground state (16 atoms, 36 k-points): 45 min on 16 vCPUs (AMD EPYC).", "pydefect, finite-size charge corrections, 7 runs: 2 to 3 s each on 4 vCPUs, summing to 17 s.", "Its runs, timed or not, include those on the perfect crystal, and the semilocal search for the defect's structures."]}}